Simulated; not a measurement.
{"formula": "La3Pd8Zn", "space_group": "R3m", "property": "relaxed structure and formation energy", "method": {"name": "r²SCAN", "program": "dft", "known_error": "On alloys and other crystals with few anions or none in our tests, it missed measured formation enthalpies by 0.05 eV per atom and volumes by 1.5% on average. Its competing phases and elements may have used any of our builds. Put on one zero, their energies agreed within 0.13 meV per atom in nine of ten, but about one magnetic run in fifty ended in another state."}, "notes": ["A learned potential took the relaxation's first steps, and DFT finished it. No distortion of lower symmetry was looked for, except any that an order of spins or orbitals brings, so the crystal may be unstable against one.", "The hull is built from a list of measured and predicted phases of these elements, in the same method. Most of those were relaxed by a learned potential and then loosely by DFT, which in a few left the potential's cell as it was.", "In our tests the cohesive energies of 22 transition metals missed by 0.4 eV per atom on average, and a compound carries its elements' errors in proportion.", "The states at the Fermi level are averaged over about 0.1 eV.", "A label such as La1 counts that element's sites, in the structure's order.", "The formation energy is relative to double hcp La, fcc Pd (ferromagnetic in r²SCAN, unlike the real metal; the moments lower that metal by about 10 meV per Pd atom) and hcp Zn.", "Our list of phases has no other structure of this formula, so none was compared."], "values": {"formation_energy_eV_per_atom": -0.752, "energy_above_hull_meV_per_atom": 87, "cohesive_energy_eV_per_atom": 4.59, "band_gap_eV": 0.0, "states_at_fermi_level_per_eV_per_atom": 0.38, "unenhanced_sommerfeld_coefficient_mJ_per_K2_per_mol_of_atoms": 0.89, "density_g_per_cm3": 9.53, "volume_Å3_per_atom": 19.36, "magnetic_order": "none", "dimensions_of_bonding": 3, "is_polar": true, "nearest_neighbours_Å": {"Pd–Pd": 2.71, "Pd–Zn": 2.71, "La–Pd": 2.99}, "neighbours": {"La1": "12 Pd (3 at 3.02, 3 at 3.18 and 6 at 3.34 Å), 3 Zn at 3.17 Å and 1 La at 3.53 Å", "La2": "12 Pd (6 at 3.18, 3 at 3.22 and 3 at 3.26 Å) and 4 La (1 at 3.53 and 3 at 3.56 Å)", "La3": "12 Pd (6 at 2.99, 3 at 3.32 and 3 at 3.62 Å), 1 Zn at 3.49 Å and 3 La at 3.56 Å", "Pd1": "6 Pd (3 at 2.72 and 3 at 2.75 Å), 3 Zn at 3.16 Å and 3 La at 3.18 Å", "Pd2": "6 Pd at 2.75 Å and 6 La (3 at 3.22 and 3 at 3.32 Å) [icosahedron]", "Pd3": "1 Zn at 2.71 Å, 6 Pd (2 at 2.73, 2 at 2.74 and 2 at 2.75 Å) and 5 La (2 at 3.18, 2 at 3.34 and 1 at 3.62 Å) [icosahedron]", "Pd4": "6 Pd at 2.71 to 2.76 Å and 4 La (2 at 2.99, 1 at 3.02 and 1 at 3.26 Å)", "Zn": "6 Pd (3 at 2.71 and 3 at 3.16 Å) and 4 La (3 at 3.17 and 1 at 3.49 Å)"}, "lowest_mixture_of_other_formulas": [{"formula": "La4Pd12Zn", "space_group": "Im-3m", "share_of_atoms": 0.696, "formation_energy_eV_per_atom": -0.84, "structure_is_by_analogy": true}, {"formula": "La6Pd13Zn4", "space_group": "Im-3m", "share_of_atoms": 0.244, "formation_energy_eV_per_atom": -0.825, "structure_is_from": "the Materials Project"}, {"formula": "La3Pd5", "space_group": "Fdd2", "share_of_atoms": 0.061, "formation_energy_eV_per_atom": -0.879, "structure_is_by_analogy": true}], "energy_above_that_mixture_meV_per_atom": 87}, "structure": {"cell": {"a": 5.475, "c": 26.852}, "sites": [["La", "3a", 0, 0, 0], ["La", "3a", 0, 0, 0.1313], ["La", "3a", 0, 0, 0.5259], ["Pd", "3a", 0, 0, 0.3206], ["Pd", "3a", 0, 0, 0.8212], ["Pd", "9b", 0.1663, 0.8337, 0.4044], ["Pd", "9b", 0.1683, 0.8317, 0.9044], ["Zn", "3a", 0, 0, 0.6559]], "relaxed_in": "r²SCAN", "before_relaxation": {"source": "a calculated one from the Alexandria database", "space_group": "R3m", "cell": {"a": 5.51, "c": 26.981}, "sites": [["La", "3a", 0, 0, 0], ["La", "3a", 0, 0, 0.1308], ["La", "3a", 0, 0, 0.5237], ["Pd", "3a", 0, 0, 0.3199], ["Pd", "3a", 0, 0, 0.8205], ["Pd", "9b", 0.1664, 0.8336, 0.4036], ["Pd", "9b", 0.1681, 0.8319, 0.9037], ["Zn", "3a", 0, 0, 0.652]]}}, "notes_on_the_results": {"notes": ["No lower state came from starting with parallel spins."]}, "run_times": {"relaxation_and_ground_state": ["The learned potential PET-MAD, first guess at the structure, which DFT may not use (12 atoms): 12 s on 4 vCPUs (AMD EPYC).", "r²SCAN single point, 5 runs (12 atoms): from 17 s (196 k-points, light settings) to 91 s (500 k-points) on 4 vCPUs (Intel Xeon), summing to 3.8 min.", "r²SCAN relaxation (12 atoms, 196 k-points, 5 steps): 25 s on 16 vCPUs (Intel Xeon).", "r²SCAN single point with band energies (12 atoms, 196 k-points, bands at 98 k-points): 21 s on 16 vCPUs (Intel Xeon).", "Together these used 28 vCPU-minutes."]}}